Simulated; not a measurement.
{"formula": "Pd4Ag4Au5", "space_group": "I4/m", "property": "electric field gradients and quadrupole couplings", "method": {"name": "r²SCAN", "program": "our DFT code", "known_error": "These runs use's own PAW data, which differ from the ground state's."}, "notes": ["The gradients are for atoms at rest. Vzz is the tensor's principal value of largest size. A coupling is the size of eQVzz/h, for the isotope's tabulated quadrupole moment Q (Stone, IAEA, INDC(NDS)-0833, 2021). A site's number counts its element's sites in the structure's order.", "Spin–orbit coupling is left out, which can move the gradients at and beside Au. In our tests it moved some heavy elements' by next to nothing, and Bi's in Bi₂Se₃ by over half."], "caution": "Some of these results are doubtful; see the notes after them.", "structure": {"cell": {"a": 10.307, "c": 4.055}, "sites": [["Pd", "8h", 0.0739, 0.387, 0], ["Ag", "8h", 0.1548, 0.7671, 0], ["Au", "2a", 0, 0, 0], ["Au", "8h", 0.3019, 0.5362, 0]], "relaxed_in": "r²SCAN", "starting_structure": "a calculated one from the Alexandria database"}, "values": {"sites": {"Pd": {"Vzz_1e21_V_per_m2": 1.13, "asymmetry": 0.17, "isotope": "105Pd", "quadrupole_coupling_size_MHz": 18.1, "highest_NQR_line_MHz": 5.39}, "Ag": {"Vzz_1e21_V_per_m2": -1.28, "asymmetry": 0.19}, "Au1": {"Vzz_1e21_V_per_m2": -3.8, "asymmetry": 0.0, "Vzz_axis": "along c", "isotope": "197Au", "quadrupole_coupling_size_MHz": 50.2, "highest_NQR_line_MHz": 25.1}, "Au2": {"Vzz_1e21_V_per_m2": -4.33, "asymmetry": 0.89, "Vzz_axis": "at right angles to c", "isotope": "197Au", "quadrupole_coupling_size_MHz": 57.3, "highest_NQR_line_MHz": 32.2}}}, "ground_state": {"method": "r²SCAN", "program": "our DFT code", "energy_above_hull_meV_per_atom": 23, "magnetic_order": "none"}, "notes_on_the_results": {"notes": ["By Löwdin's projections in our DFT code, Au1's d orbitals hold 9.78 electrons, and dxy + dx²−y² − (dxz + dyz)/2 − dz² is +0.01, with z along the axis of Vzz; Au2's d orbitals hold 9.78 electrons, and dxy + dx²−y² − (dxz + dyz)/2 − dz² is +0.01, with z along the axis of Vzz. These counts move charge from anions to cations, so they compare only between sites with like neighbours, and to about 0.03 electron. A positive imbalance makes Vzz more positive, but uneven p orbitals, which aren't counted, often outweigh it.", "The gradient at Pd is what is left of large parts that cancel. In our repeats of gradients over 0.3 × 10²¹ V/m² that passed our other checks, our DFT code's and VASP's sizes differed by over a quarter at 3 of 36 sites of Pd.", "The gradient at Au1 and Au2 is less sure than the known error says. Those of linear gold(I) were 11 to 38% too small, and those of square-planar gold(III) up to 1.9 mm/s off, most of all where the measured one is near zero.", "At Pd and Ag, a coarser mesh of k-points may change the gradient by up to a quarter, or by 0.04 × 10²¹ V/m² where it is small.", "Where the asymmetry is near 1, Vzz's sign and axis say little."]}, "run_times": {"this_property": ["Our DFT code, r²SCAN single point with electric field gradients (13 atoms, 1,029 k-points): 40 s on 4 vCPUs (AMD EPYC).", "Our DFT code, r²SCAN single point with electric field gradients on a coarser k-mesh as a check (13 atoms, 648 k-points): 69 s on 4 vCPUs (Intel Xeon).", "Our DFT code, r²SCAN single point (13 atoms, 648 k-points): 17 s on 16 vCPUs (AMD EPYC).", "Together these used 12 vCPU-minutes."]}}